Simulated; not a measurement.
{"formula": "Na2Sc2ZrS6", "space_group": "C2/m", "property": "Bader charges", "method": {"name": "r²SCAN, with Bader's analysis of the density", "program": "our DFT code", "known_error": "In our tests on over 100 crystals, our DFT code's and VASP's mean charges of an element differed by 0.01 e in the median, and by about 0.3 e at most, in perchlorates, where our DFT code's match a calculation with all the electrons."}, "notes": ["A Bader charge is not an oxidation state: in a salt it's usually smaller, and in an alloy it also counts how the atoms share the space.", "Our own script averages the atoms' charges, and gives any maximum of the density on a bond between two like atoms of a non-metal or metalloid to those atoms.", "The remaining notes are on the crystal's structure and ground state.", "The gap in r²SCAN is typically 20 to 30% too narrow, by our tests."], "structure": {"cell": {"a": 6.465, "b": 11.169, "c": 7.019, "beta": 107.92}, "sites": [["Na", "4g", 0, 0.1677, 0], ["Sc", "4h", 0, 0.3335, 0.5], ["Zr", "2c", 0, 0, 0.5], ["S", "4i", 0.2586, 0, 0.2858], ["S", "8j", 0.2366, 0.1662, 0.7144]], "relaxed_in": "r²SCAN", "starting_structure": "a calculated one from the Alexandria database"}, "values": {"mean_charges_e": {"Na": 0.87, "Sc": 1.88, "Zr": 2.23, "S": -1.29}, "mean_basin_volumes_Å3": {"Na": 9.3, "Sc": 10.0, "Zr": 12.3, "S": 31.5}}, "ground_state": {"method": "r²SCAN", "program": "our DFT code", "energy_above_hull_meV_per_atom": 0, "magnetic_order": "none"}, "run_times": {"this_property": ["Our DFT code, r²SCAN single point with Bader charges (11 atoms, 180 k-points): 32 s on 4 vCPUs (Intel Xeon)."]}}